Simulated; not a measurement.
{"formula": "Hg2ZnS3", "space_group": "Cmc2_1", "property": "spontaneous polarisation and its reversal", "method": {"name": "r²SCAN, by the Berry phase along a path from a relaxed non-polar structure, at 0 K", "program": "The DFT code, with our own scripts for that structure, the path, the branch and the barrier", "known_error": "In our tests on 22 ferroelectric phases, the polarisation at 0 K was typically 28% from the one measured at finite temperature and usually too high, by half or more in all five with barriers under 5 meV per atom. At worst it was 6.6 times the measured one in SrBi₂Ta₂O₉ and 3.5 times in Sn₂P₂S₆, or 1.9 and 2.3 times other published values, which we took up only after seeing those misses. No measurement tests the barrier or the field."}, "notes": ["The polarisation is the change from the reference, a non-polar structure halfway to the reversed crystal, on the one branch that the Berry phase follows over 7 points of a path from there to the crystal, which are interpolated and not relaxed. It is the charge that this route carries, and one that moves other atoms, or turns whole molecules, can give another size or the opposite sign.", "The reference was relaxed with its symmetry held, and is given with its own axes, origin and order of sites.", "The shifts of the crystal's sites run from the reference to the crystal, and are measured from the mean of the S atoms.", "The reference is the top of the path. Another route could be easier.", "The ideal field comes from the path's steepest slope of the energy against the polarisation, with the whole crystal turning over at once. Real crystals switch at far lower fields, by moving the walls between domains, if they don't break down first.", "Spin–orbit coupling, which the path leaves out, may narrow the gap along it, and if it closes the gap the polarisation doesn't hold.", "The tests that give the known error had no compound of Hg."], "caution": "The crystal's structure or ground state is in some doubt; see the notes after the results.", "structure": {"cell": {"a": 12.163, "b": 7.033, "c": 6.626}, "sites": [["Hg", "8b", 0.1621, 0.1709, 0], ["Zn", "4a", 0, 0.3397, 0.4985], ["S", "4a", 0, 0.3577, 0.8524], ["S", "8b", 0.1558, 0.1776, 0.3876]], "relaxed_in": "r²SCAN", "starting_structure": "a calculated one from the Alexandria database"}, "values": {"spontaneous_polarisation_μC_per_cm2": 55.3, "switching_barrier_upper_bound_meV_per_atom": 122, "polar_well_depth_upper_bound_meV_per_atom": 122, "ideal_switching_field_upper_bound_MV_per_cm": 23.2, "its_components_along_the_axes_μC_per_cm2": {"c": 55.2}, "quanta_between_branches_μC_per_cm2": {"c": 37.5}, "shifts_along_the_polarisation_Å": {"Hg": 0.82, "Zn": 0.81, "S1": -0.16, "S2": 0.08}, "reference_band_gap_eV": 0.73, "reference_energy_above_the_crystal_meV_per_atom": 122, "reference_structure": {"space_group": "Cmcm", "cell": {"a": 12.549, "b": 7.244, "c": 6.338}, "sites": [["Hg", "8g", 0.1661, 0.1664, 0.25], ["Zn", "4c", 0, 0.664, 0.25], ["S", "4c", 0, 0.352, 0.25], ["S", "8g", 0.1565, 0.8221, 0.25]]}}, "ground_state": {"method": "r²SCAN", "program": "dft", "energy_above_hull_meV_per_atom": 27, "magnetic_order": "none"}, "notes_on_the_results": {"notes": ["The path has a gap at every point that was calculated.", "The remaining notes are on the crystal's structure and ground state.", "Without spin–orbit coupling, a narrow gap in r²SCAN of a compound of Sb, Te, Hg or Tl can be too wide as well as too narrow."]}, "run_times": {"this_property": ["r²SCAN relaxation, 2 runs (12 atoms): 14 s (120 k-points, 2 steps) and 49 s (72 k-points, 10 steps) on 16 vCPUs (AMD EPYC).", "r²SCAN single point with band energies (12 atoms, 96 k-points, bands at 84 k-points): 11 s on 16 vCPUs (AMD EPYC).", "r²SCAN single point with band energies (12 atoms, 96 k-points, bands at 4 k-points): 24 s on 4 vCPUs (Intel Xeon).", "r²SCAN single point with Berry-phase polarisation, 7 runs (12 atoms, 6×6×6 k-mesh): 2.3 to 3.0 min each on 4 vCPUs (Intel Xeon), summing to 19 min.", "Together these used 97 vCPU-minutes."]}}